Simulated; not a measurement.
{"formula": "Ag2HgGeTeSe3", "space_group": "Cm", "property": "surface energy and work function", "of": {"face": "(1 1 -1)", "terminations": ["half a plane of Hg, with Se at 0.59 Å beneath it as cut", "half a plane of Hg, with Se at 0.93 Å beneath it as cut"]}, "method": {"name": "r²SCAN+rVV10 on a slab", "program": "dft"}, "notes": ["The cut leaves half of one plane on each side, and a face that ends in a whole plane can have very different values.", "The cut breaks 4.9 Ag–Se (2.60 to 2.66 Å), 3.7 Hg–Se (2.72 to 2.78 Å) and 1.2 Hg–Te (2.76 Å) bonds per nm², for the two new faces together.", "The slab's two sides differ, so its energy and stress are their means, and any pair of numbers is in the order of the terminations.", "The slab is bare and stoichiometric. A learned potential (PET-OMat) chose its cut and starting positions, from which r²SCAN+rVV10 relaxed it, with its middle held.", "The values leave out spin–orbit coupling.", "The remaining notes are on the crystal's structure and ground state.", "r²SCAN+rVV10 puts Cu's and Ag's filled d levels too high, so such a compound's gap is typically 0.6 to 1.1 eV too narrow, and can close."], "caution": "Some of these results are doubtful; see the notes after them.", "values": {"mean_surface_energy_J_per_m2": null, "work_function_eV": null}, "structure": {"cell": {"a": 8.58, "b": 8.348, "c": 7.34, "beta": 124.38}, "sites": [["Ag", "4b", 0, 0.2219, 0], ["Hg", "2a", 0.4382, 0, 0.4843], ["Ge", "2a", 0.9499, 0, 0.4815], ["Te", "2a", 0.3164, 0, 0.7618], ["Se", "2a", 0.8292, 0, 0.7017], ["Se", "4b", 0.3602, 0.2722, 0.2441]], "relaxed_in": "r²SCAN+rVV10", "starting_structure": "a calculated one from the Open Quantum Materials Database", "slab": {"atoms": 48, "thickness_A": 16.0, "surface_cell": {"a": 7.36, "b": 11.41, "gamma": 104.2}}}, "ground_state": {"method": "r²SCAN+rVV10", "program": "dft", "energy_above_hull_meV_per_atom": 30, "magnetic_order": "none"}, "notes_on_the_results": {"notes": ["More than 3.5 Å below the face, neighbouring atoms move 0.7 Å against each other as the slab relaxes, so it may no longer be a piece of this crystal. So its figures are unreliable, and none is given as a value.", "The remaining notes are on the crystal's structure and ground state.", "The crystal's relaxation moved far from the starting structure."], "on_the_method": {"known_error": "None applies, since it gives no value."}}, "run_times": {"this_property": ["The learned potential PET-OMat, first guess at the structure, which DFT may not use (8 atoms): 10 s on 4 vCPUs (AMD EPYC).", "The learned potential PET-OMat, screening and relaxations of candidate slabs, 3 runs (at most 112 atoms): from 53 s (1 face) to 3.6 min (13 faces) on 16 vCPUs (Intel Xeon), summing to 5.6 min.", "r²SCAN+rVV10 relaxation in a fixed cell, 4 runs (cell with vacuum): from 2.8 min (24 atoms, 49 k-points, 8 steps) to 7.6 min (48 atoms, 20 k-points, 9 steps) on 16 vCPUs (AMD EPYC), summing to 21 min.", "r²SCAN+rVV10 single point, 7 runs: from 42 s (8 atoms, 1,100 k-points) to 4.4 min (48 atoms, 40 k-points, cell with vacuum) on 16 vCPUs (AMD EPYC), summing to 21 min.", "r²SCAN+rVV10 single point with band energies, 3 runs (cell with vacuum): from 2.9 min (24 atoms, 100 k-points, bands at 38 k-points) to 5.9 min (48 atoms, 40 k-points, bands at 17 k-points) on 16 vCPUs (AMD EPYC), summing to 14 min.", "Together these used 16 vCPU-hours.", "These runs were for 4 cuts of its faces together."]}}